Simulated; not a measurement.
{"formula": "ScAuSn", "space_group": "F-43m", "property": "surface energy and band edges", "of": {"face": "(3 1 1)", "terminations": ["half a plane of Au, with Sn at 0.49 Å beneath it as cut", "half a plane of Au, with Sc at 0.49 Å beneath it as cut"]}, "method": {"name": "r²SCAN on a slab, with HSE06 for the band edges that are marked so", "program": "dft", "known_error": "In our tests on ten faces, ionisation energies were on average 0.4 eV off in HSE06 and 0.8 in r²SCAN, and up to 1.1 and 1.7 too low (MgO), and seven faces' affinities 0.3 and 0.4 eV off on average, and up to 0.9 and 1.2; the surface energy is untested."}, "notes": ["The band edges given are the crystal's own.", "The surface stress is rough: in our test on one face of a metal, it went from 0.8 to 1.9 N/m with the mesh and the thickness.", "The cut leaves half of one plane on each side, and a face that ends in a whole plane can have very different values.", "The cut breaks 14.4 Sc–Sn (3.23 Å), 8.7 Au–Sn (2.80 Å) and 8.7 Sc–Au (2.80 Å) bonds per nm², for the two new faces together.", "The slab's two sides differ, so its energy and stress are their means, and any pair of numbers is in the order of the terminations.", "The slab is bare and stoichiometric. A learned potential (PET-OMat) chose its cut and starting positions, from which r²SCAN relaxed it, with its middle held. A reconstruction may have been missed.", "The remaining notes are on the crystal's structure and ground state.", "In an intermetallic compound, boride, carbide or silicide of a transition metal, the gap in r²SCAN can be too wide as well as too narrow.", "With spin–orbit coupling a gap in r²SCAN is usually too narrow, so it needn't be nearer the real one than the gap without."], "caution": "Some of these results are doubtful; see the notes after them.", "values": {"mean_surface_energy_J_per_m2": 1.52, "ionisation_energy_eV": [4.23, 3.41], "electron_affinity_eV": [4.0, 3.17], "ionisation_energy_hse06_eV": [4.1, 3.46], "electron_affinity_hse06_eV": [3.8, 3.15], "work_function_eV": [4.26, 3.43], "mean_tensile_surface_stress_averaged_over_directions_N_per_m": 0.5, "outer_atoms_move_out_from_slab_middle_A": [{"Au": -0.3}, {"Au": -0.24}]}, "structure": {"cell": {"a": 6.464}, "sites": [["Sc", "4a", 0, 0, 0], ["Au", "4c", 0.25, 0.25, 0.25], ["Sn", "4b", 0.5, 0.5, 0.5]], "relaxed_in": "r²SCAN", "starting_structure": "a measured one from the Crystallography Open Database", "slab": {"atoms": 66, "thickness_A": 21.4, "surface_cell": {"a": 7.92, "b": 9.14, "gamma": 73.2}}}, "ground_state": {"method": "r²SCAN", "program": "dft", "energy_above_hull_meV_per_atom": 0, "magnetic_order": "none"}, "notes_on_the_results": {"notes": ["The slab has no gap, because its faces have states of their own or charge passes between them. Moments or a larger reconstruction could open a gap and lower the energy.", "HSE06 was run on a mesh that is coarse for a slab with no gap, so its band edges are less sure.", "The values leave out spin–orbit coupling, which takes the crystal's gap from 0.23 to 0.09 eV, and can move both band edges.", "Another cut of this face, which the learned potential puts about as low or lower, wasn't calculated to the end or failed a check."]}, "run_times": {"this_property": ["The learned potential PET-OMat, first guess at the structure, which DFT may not use (3 atoms): 8 s on 4 vCPUs (Intel Xeon).", "The learned potential PET-OMat, screening and relaxations of candidate slabs, 4 runs (at most 128 atoms): from 34 s (1 face) to 2.6 min (8 faces) on 16 vCPUs (AMD EPYC), summing to 4.5 min.", "r²SCAN single point, 10 runs: from 10 s (3 atoms, 490 k-points) to 1.7 min (3 atoms, 3,132 k-points) on 4 vCPUs (AMD EPYC), summing to 6.9 min.", "r²SCAN single point, 13 runs: from 19 s (6 atoms, 1,428 k-points) to 5.1 min (66 atoms, 42 k-points, cell with vacuum) on 16 vCPUs (AMD EPYC), summing to 24 min.", "r²SCAN relaxation in a fixed cell, 8 runs (cell with vacuum): from 30 s (21 atoms, 20 k-points, 5 steps) to 4.8 min (66 atoms, 20 k-points, 5 steps) on 16 vCPUs (AMD EPYC), summing to 12 min.", "r²SCAN single point with band energies (42 atoms, 25 k-points, bands at 16 k-points, cell with vacuum): 64 s on 16 vCPUs (AMD EPYC).", "r²SCAN single point with band energies, 2 runs (3 atoms, bands at 1 k-point): 5 s (6×6×6 k-mesh) and 5 s (7×7×7 k-mesh) on 4 vCPUs (AMD EPYC).", "HSE06 single point with band energies (3 atoms, 6×6×6 k-mesh, bands at 1 k-point): 13 s on 16 vCPUs (AMD EPYC).", "HSE06 single point, 2 runs (cell with vacuum): 10 min (21 atoms, 20 k-points) and 13 min (30 atoms, 9 k-points) on 16 vCPUs (AMD EPYC).", "HSE06 single point (48 atoms, 9 k-points, cell with vacuum): 53 min on 32 vCPUs (AMD EPYC).", "Together these used 46 vCPU-hours.", "These runs were for 5 cuts of its faces together."]}}